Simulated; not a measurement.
{"formula": "Dy4CrGa12", "space_group": "Im-3m", "property": "optical response and colour of a metal", "method": {"name": "r²SCAN", "program": "our DFT code", "known_error": "In our tests on 21 metals, its reflectance near 633 nm missed the measured one by 4 percentage points in the median, but by 19 to 28 in copper, TiN and AuAl₂, and in an earlier test by 38 in VN."}, "notes": ["The spectrum is that of independent particles, without local fields or spin–orbit coupling. The free electrons' damping isn't calculated, but taken as 0.1 eV. The transitions between bands are smeared by 0.1 eV, and their lifetimes, which would smooth peaks and dips, are left out.", "A reflectance is a flat surface's at normal incidence, and the colour is that of its mirror reflection in daylight. They and ε are means over polarisations. The film is free-standing and has that mean ε, and the sunlight is AM1.5G. The sphere is far smaller than the wavelength, and a value for a range is a mean over photon energy.", "These are the figures of the magnetic order that is given, and can change much with that order. The plasma energy and colour can be far off if the moments are false. The 4f electrons of Dy are held in the core, so every transition from or to them is missing.", "The lowest plasmon is taken as the first energy at which ε₁ rises through zero with an ε₂ under 2, or under 5 if that zero is sharp. The strongest peak of energy loss can lie far higher. Over 8 eV ε₁ often grazes zero, so the plasmon can be many eV wide, and another zero could have counted. Its energy hasn't been tested against measurement.", "The remaining notes are on the crystal's structure and ground state.", "Dy is calculated as trivalent, with its 4f electrons held in the core, so their moment and levels are left out. Its PAW file is pslibrary's, regenerated with an added f projector that was set by agreement with VASP.", "r²SCAN puts the magnetic metals Cr, Fe and Co too low in energy beside many of their compounds, so one that has been made can seem unstable, most of all where that element is among its competing phases.", "r²SCAN can give a metal moments that are too large, or that the real one lacks, and can choose the wrong order."], "caution": "The crystal's structure or ground state is in some doubt; see the notes after the results.", "structure": {"cell": {"a": 8.586}, "sites": [["Dy", "8c", 0.25, 0.25, 0.25], ["Cr", "2a", 0, 0, 0], ["Ga", "12d", 0.25, 0, 0.5], ["Ga", "12e", 0.2991, 0, 0]], "relaxed_in": "r²SCAN", "starting_structure": "a measured one from the Crystallography Open Database"}, "values": {"unscreened_plasma_energy_of_free_electrons_eV": 4.05, "lowest_plasmon_eV": 14.38, "interband_onset_eV": null, "reflectance_percent": {"450 nm": 61, "550 nm": 60, "633 nm": 62, "650 nm": 63}, "permittivity_at_633_nm": {"ε1": -6.1, "ε2": 25}, "interband_ε2": {"0.5 eV": 113, "0.75 eV": 68, "1 eV": 46, "1.25 eV": 40, "1.5 eV": 36, "2 eV": 25, "3 eV": 19, "5 eV": 8.1}, "plasmonic_quality_−ε1/ε2_at_633_nm": 0.24, "colour_CIELAB": {"L*": 82, "a*": 3, "b*": 0, "C*": 3}, "sunlight_absorbed_by_an_opaque_piece_percent": 34, "daylight_through_a_10_nm_film_percent": 18, "absorption_of_a_small_sphere_in_water_um2_per_um3": {"400 to 700 nm": 12, "700 to 1350 nm": 3.8}, "mean_interband_ε2_from_800_to_2500_nm": 56}, "ground_state": {"method": "r²SCAN", "program": "our DFT code", "energy_above_hull_meV_per_atom": 19, "magnetic_order_without_4f_moments": "ferromagnetic", "kind_of_order_is_decided_in_this_method": false}, "notes_on_the_results": {"notes": ["With the transitions between bands, the lowest plasmon lies at 14.38 eV, where the mean ε₁ rises through zero and ε₂, with the free electrons' part, is 0.16.", "The mean ε₂ of the transitions between bands is already over 1 at 0.3 eV, the lowest energy that is looked at, so no onset is given. A clear window, in which it stays under 1 just above the plasmon, is looked for only where the plasmon lies under 5 eV.", "The absorption of a small sphere of it in water has no strong, clear peak between 0.5 and 5 eV, but rises to 64 μm² per μm³ by 5 eV. The sphere's plasmon needs ε₁ near −3.5 and a small ε₂.", "The remaining notes are on the crystal's structure and ground state.", "The magnetic order is undecided, since the lowest states are too close to rank with confidence."]}, "run_times": {"this_property": ["Our DFT code, r²SCAN single point with independent-particle optics (17 atoms, 256 k-points, 117 empty bands, spin-polarised): 22 min on 16 vCPUs (AMD EPYC)."]}}